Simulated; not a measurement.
{"formula": "BaCu(SeO4)2", "space_group": "P-1", "property": "refractive index and optical absorption", "method": {"name": "r²SCAN by independent particles, moved to HSE06's gap, without excitons, local fields, phonons or spin–orbit coupling", "program": "dft", "known_error": "We have no test on magnets, and in our tests on 54 other crystals with direct gaps over 1.2 eV, it missed the refractive index measured below the gap by 3% on average."}, "notes": ["The onsets share the error of HSE06's gap. In our tests on nine magnetic oxides of copper, HSE06's gap was always wider than the measured one, by 1.4 eV on average.", "The remaining notes are on the crystal's structure and ground state.", "r²SCAN can choose the wrong magnetic order, or give one to a crystal that really has none."], "caution": "Some of these results are doubtful; see the notes after them.", "values": {"refractive_index_at_long_wavelengths": 1.75, "electronic_permittivity": 3.07, "refractive_index_at_589_nm": 1.77, "refractive_index_at_589_nm_by_polarisation": {"at 44° from c": 1.73, "at 48° from c": 1.78, "at 18° from a": 1.81}, "birefringence_at_long_wavelengths": 0.074, "birefringence_at_589_nm": 0.081, "abbe_number": 55, "onset_of_direct_absorption_at_1_per_μm_eV": 4.24, "onset_above_band_gap_eV": 0.06, "onset_of_direct_absorption_at_10_per_μm_eV": 5.83, "direct_absorption_at_589_nm_per_μm": 0, "efficiency_of_an_ideal_solar_cell_0.5_μm_thick_by_direct_absorption_percent": 0.0}, "structure": {"cell": {"a": 4.929, "b": 5.006, "c": 8.053, "alpha": 87.89, "beta": 72.38, "gamma": 61.92}, "sites": [["Ba", "1a", 0, 0, 0], ["Cu", "1g", 0, 0.5, 0.5], ["Se", "2i", 0.4999, 0.2573, 0.7228], ["O", "2i", 0.1428, 0.75, 0.3378], ["O", "2i", 0.2247, 0.544, 0.6548], ["O", "2i", 0.3653, 0.3299, 0.9395], ["O", "2i", 0.4664, 0.0739, 0.3236]], "relaxed_in": "r²SCAN", "starting_structure": "a calculated one from the Alexandria database"}, "ground_state": {"method": "r²SCAN", "program": "dft", "energy_above_hull_meV_per_atom": 39, "magnetic_order": "antiferromagnetic", "kind_of_order_is_decided_in_this_method": false}, "notes_on_the_results": {"notes": ["Every transition is moved up by 2.90 eV, which makes the least direct gap 4.21 eV, as in HSE06. The band gap in HSE06 is 4.19 eV, and without phonons nothing is absorbed between the two.", "The transition across r²SCAN's least direct gap is forbidden or nearly so: its Kane energy 2|p|²/m is under 0.01 eV. No transition at that point up to 3.0 eV higher has a mean Kane energy of 1 eV.", "Some polarisation reaches 1 per μm at 4.22 eV, but from 4.32 to 4.83 eV none does, and only at 5.57 eV do they all. The first polarisation lies at 23° from a and the last at 58° from b, 65° apart. In between, the strongest absorption falls back to 0.00 per μm, at 4.48 eV.", "Up to 11 eV, the mean ε₂, smoothed by 0.1 eV, has peaks of 0.21 at 5.1 eV, 0.82 at 6.0 eV, 1.4 at 6.9 eV and 3.6 at 10.4 eV.", "The shift exceeds the gap that it corrects, so the strength of the absorption near the edge is uncertain. Where that absorption is strong, the index is uncertain too, even at long wavelengths. In a magnet one shift for all transitions is crude, and those within an ion's own shell, which colour many such crystals, are missing.", "A weaker band lies below the main absorption, and the onset at 1 per μm may be either's.", "The remaining notes are on the crystal's structure and ground state.", "The crystal's relaxation began in space group R-3 with 12 atoms in the primitive cell, and didn't keep that symmetry.", "The magnetic order is undecided, since the lowest states are too close to rank with confidence.", "The gap depends on the order: in r²SCAN and on the same k-points, another state, with a net moment of 1.0 μB per formula unit, has a gap that is 0.13 eV narrower.", "Without a U, the gap in r²SCAN of a compound with moments on an open d shell can be several times too narrow."]}, "run_times": {"this_property": ["HSE06 single point with band energies (24 atoms, 30 k-points, bands at 8 k-points, spin-polarised): 63 s on 16 vCPUs (AMD EPYC).", "r²SCAN single point with independent-particle optics (24 atoms, 128 k-points, 191 bands, k·p interpolation between the k-points, spin-polarised): 1.7 min on 16 vCPUs (AMD EPYC).", "r²SCAN single point with independent-particle optics (24 atoms, 128 k-points, 1 k-point for the optics, 41 empty bands, spin-polarised): 57 s on 16 vCPUs (AMD EPYC).", "Together these used 59 vCPU-minutes."]}}